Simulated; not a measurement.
{"formula": "NiAu5Zn6", "space_group": "Immm", "property": "Mössbauer parameters", "of": {"nucleus": "197Au"}, "method": {"name": "r²SCAN", "program": "dft", "known_error": "Those of linear gold(I) were 11 to 38% too small, and those of square-planar gold(III) up to 1.9 mm/s off, most of all where the measured one is near zero."}, "notes": ["Spin–orbit coupling is left out, which can move the gradients at and beside Au. In our tests it moved some heavy elements' by next to nothing, and Bi's in Bi₂Se₃ by over half."], "caution": "Some of these results are doubtful; see the notes after them.", "values": {"sites": {"Au1": {"isomer_shift_mm_per_s": null, "quadrupole_splitting_mm_per_s": -1.06, "Vzz_1e21_V_per_m2": -9.81, "asymmetry": 0.37, "Vzz_axis": "along b"}, "Au2": {"isomer_shift_mm_per_s": null, "quadrupole_splitting_mm_per_s": -0.17}, "Au3": {"isomer_shift_mm_per_s": null, "quadrupole_splitting_mm_per_s": 0.42, "Vzz_1e21_V_per_m2": 3.64, "asymmetry": 0.71, "Vzz_axis": "along b"}}}, "structure": {"cell": {"a": 4.392, "b": 6.177, "c": 13.242}, "sites": [["Ni", "2a", 0, 0, 0], ["Au", "2d", 0.5, 0, 0.5], ["Au", "4i", 0, 0, 0.3316], ["Au", "4j", 0.5, 0, 0.1724], ["Zn", "4h", 0, 0.2717, 0.5], ["Zn", "8l", 0, 0.2384, 0.1565]], "relaxed_in": "r²SCAN", "starting_structure": "a calculated one from the Alexandria database"}, "ground_state": {"method": "r²SCAN", "program": "dft", "energy_above_hull_meV_per_atom": 32, "magnetic_order": "none"}, "notes_on_the_results": {"notes": ["The parameters are for atoms at rest. Velocities are for the γ ray of 77.3 keV. The splitting has the sign of eQVzz, for the ground level's tabulated quadrupole moment Q of +547 mb (Stone, IAEA, INDC(NDS)-0833, 2021). A site's number counts its element's sites in the structure's order.", "At Au1 the isomer shift comes out as +2.05 mm/s.", "At Au2 the isomer shift comes out as +1.78 mm/s.", "At Au2, a coarser mesh of k-points changes the quadrupole splitting by 0.05 mm/s.", "So its gradient, in 10²¹ V/m², isn't given as a value: Vzz = −1.64 along a and η = 0.04.", "At Au3 the isomer shift comes out as +2.07 mm/s.", "At Au3, a coarser mesh of k-points changes the quadrupole splitting by 0.05 mm/s.", "By Löwdin's projections in the DFT code, Au1's d orbitals hold 9.78 electrons, and dxy + dx²−y² − (dxz + dyz)/2 − dz² is +0.01, with z along the axis of Vzz; Au2's d orbitals hold 9.79 electrons, and dxy + dx²−y² − (dxz + dyz)/2 − dz² is 0.00, with z along the axis of Vzz; Au3's d orbitals hold 9.78 electrons, and dxy + dx²−y² − (dxz + dyz)/2 − dz² is −0.01, with z along the axis of Vzz. These counts move charge from anions to cations, so they compare only between sites with like neighbours, and to about 0.03 electron. A positive imbalance makes Vzz more positive, but uneven p orbitals, which aren't counted, often outweigh it.", "The isomer shift is against a source in Pt, from the density at the nucleus by a straight line that is fitted to the measured shifts of 12 sites. It misses those by nearly a fifth of their range, so the shift isn't given as a value.", "The remaining notes are on the crystal's structure and ground state.", "The crystal's relaxation began in space group C2/m with 12 atoms in the primitive cell, and ended within 0.03 Å of the higher symmetry of space group Immm."]}, "run_times": {"this_property": ["r²SCAN single point with electric field gradients (12 atoms, 1,125 k-points): 21 s on 16 vCPUs (Intel Xeon).", "r²SCAN single point with electric field gradients on a coarser k-mesh as a check (12 atoms, 480 k-points): 60 s on 4 vCPUs (Intel Xeon).", "r²SCAN single point (12 atoms, 480 k-points): 28 s on 16 vCPUs (AMD EPYC).", "Together these used 17 vCPU-minutes."]}}